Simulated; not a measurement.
{"formula": "La2Ti2O7", "space_group": "P2_1", "property": "refractive index and optical absorption", "method": {"name": "r²SCAN by independent particles, moved to HSE06's gap, without excitons, local fields, phonons or spin–orbit coupling", "program": "dft", "known_error": "In our tests on 54 crystals with direct gaps over 1.2 eV, it missed the refractive index measured below the gap by 3% on average, while Abbe numbers were about a quarter too high, and absorption near the edge was often only half the measured."}, "notes": ["r²SCAN misplaces the f levels of La, so the transitions from or to them are unreliable.", "The onsets share the error of HSE06's gap. In our tests on 35 oxides of early transition metals to which it gave over 4 eV, HSE06's gap was always wider than the measured one, mostly an edge of absorption, by 1.0 eV on average.", "The remaining notes are on the crystal's structure and ground state.", "In a wide-gap oxide of Ti, V, Nb, Ta, Mo or W, the gap in r²SCAN is typically 0 to 15% below the measured edge of absorption, by our tests."], "values": {"refractive_index_at_long_wavelengths": 2.18, "electronic_permittivity": 4.75, "refractive_index_at_589_nm": 2.24, "refractive_index_at_589_nm_by_polarisation": {"perpendicular to the ab plane": 2.2, "along a": 2.25, "along b": 2.26}, "birefringence_at_long_wavelengths": 0.055, "birefringence_at_589_nm": 0.06, "abbe_number": 28, "onset_of_direct_absorption_at_1_per_μm_eV": 4.58, "onset_above_band_gap_eV": 0.1, "onset_of_direct_absorption_at_10_per_μm_eV": 4.97, "direct_absorption_at_589_nm_per_μm": 0, "efficiency_of_an_ideal_solar_cell_0.5_μm_thick_by_direct_absorption_percent": 0.0}, "structure": {"cell": {"a": 7.784, "b": 5.563, "c": 13.08, "beta": 98.58}, "sites": [["La", "2a", 0.1475, 0, 0.0819], ["La", "2a", 0.2267, 0.5901, 0.4026], ["La", "2a", 0.2792, 0.0959, 0.6148], ["La", "2a", 0.3504, 0.5433, 0.8892], ["Ti", "2a", 0.0319, 0.5842, 0.6193], ["Ti", "2a", 0.0774, 0.0534, 0.8225], ["Ti", "2a", 0.417, 0.5491, 0.1741], ["Ti", "2a", 0.4725, 0.0855, 0.379], ["O", "2a", 0.0333, 0.3305, 0.5177], ["O", "2a", 0.0297, 0.8954, 0.686], ["O", "2a", 0.0864, 0.7928, 0.9076], ["O", "2a", 0.1033, 0.3856, 0.7265], ["O", "2a", 0.1217, 0.2734, 0.9303], ["O", "2a", 0.1741, 0.6318, 0.1952], ["O", "2a", 0.2233, 0.0504, 0.3925], ["O", "2a", 0.2733, 0.6607, 0.5932], ["O", "2a", 0.3273, 0.0209, 0.8083], ["O", "2a", 0.3835, 0.278, 0.1028], ["O", "2a", 0.4033, 0.7633, 0.0611], ["O", "2a", 0.4381, 0.3998, 0.3154], ["O", "2a", 0.4761, 0.3298, 0.5197], ["O", "2a", 0.4897, 0.8915, 0.2705]], "relaxed_in": "r²SCAN", "starting_structure": "a measured one from the Crystallography Open Database"}, "measured": ["The measured optical gap is 4.05 eV, from a Tauc plot, at an unstated temperature, by diffuse reflectance, on a powder, taken here to be of the form with space group P2_1 (Wen et al., Nanomaterials, 2022).", "A measured optical gap includes the effect of vibrations, which usually narrow it, by as much as 1 eV in the widest gaps. The exciton's binding lowers it too, and only some calculations include that. It can lie above a calculated one where the gap is indirect or forbidden, or where it is read from a Tauc plot, which depends on the kind of transition that is assumed."], "ground_state": {"method": "r²SCAN", "program": "dft", "energy_above_hull_meV_per_atom": 0, "magnetic_order": "none"}, "notes_on_the_results": {"notes": ["Every transition is moved up by 1.17 eV, which makes the least direct gap 4.50 eV, as in HSE06. That is also its band gap, to within 0.02 eV.", "The transition across r²SCAN's least direct gap, at Γ, is forbidden or nearly so: its Kane energy 2|p|²/m is under 0.01 eV. The first transition at that point whose mean Kane energy is 1 eV or more lies 1.17 eV higher.", "Some polarisation reaches 1 per μm at 4.56 eV, and at 4.74 eV all of them do, a spread of 0.18 eV.", "Up to 11 eV, the mean ε₂, smoothed, has a peak of 6.9 at 6.1 eV."]}, "run_times": {"this_property": ["HSE06 single point with band energies (44 atoms, 12 k-points, bands at 1 k-point): 6.9 min on 16 vCPUs (Intel Xeon).", "r²SCAN single point with independent-particle optics, 2 runs (44 atoms, 36 k-points): 39 s (1 k-point for the optics, 203 empty bands) and 30 min (260 empty bands) on 16 vCPUs.", "Together these used 10 vCPU-hours."]}}